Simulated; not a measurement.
{"formula": "Ag2CdSnTe4", "space_group": "I-42m", "property": "refractive index and optical absorption", "method": {"name": "r²SCAN+rVV10 by independent particles, moved to HSE06's gap, without excitons, local fields, phonons or spin–orbit coupling", "program": "dft", "known_error": "In our test on PbTe, whose gap spin–orbit coupling nearly closes, this method falsely made it a solar cell of 28% efficiency."}, "notes": ["The onsets share the error of HSE06's gap. In our tests on 80 compounds of Cu or Ag, HSE06 missed the measured gap by 0.35 eV on average, and was usually too narrow.", "The remaining notes are on the crystal's structure and ground state.", "r²SCAN+rVV10 puts Cu's and Ag's filled d levels too high, so such a compound's gap is typically 0.6 to 1.1 eV too narrow, and can close.", "With spin–orbit coupling a gap in r²SCAN+rVV10 is usually too narrow, so it needn't be nearer the real one than the gap without."], "caution": "Some of these results are doubtful; see the notes after them.", "structure": {"cell": {"a": 6.415, "c": 12.946}, "sites": [["Ag", "4d", 0, 0.5, 0.25], ["Cd", "2a", 0, 0, 0], ["Sn", "2b", 0, 0, 0.5], ["Te", "8i", 0.2457, 0.2457, 0.3712]], "relaxed_in": "r²SCAN+rVV10", "starting_structure": "a calculated one, made by putting other elements into a structure from the Materials Project or the Crystallography Open Database and relaxing it with the learned potential PET-OMat"}, "values": {"refractive_index_at_long_wavelengths": 3.24, "electronic_permittivity": 10.5, "refractive_index_at_589_nm": 2.84, "refractive_index_at_589_nm_by_polarisation": {"across c": 2.72, "along c": 3.1}, "birefringence_at_long_wavelengths": 0.106, "birefringence_at_589_nm": 0.372, "abbe_number": null, "onset_of_direct_absorption_at_1_per_μm_eV": 0.63, "onset_above_band_gap_eV": 0.04, "onset_of_direct_absorption_at_10_per_μm_eV": 1.53, "direct_absorption_at_589_nm_per_μm": 22, "efficiency_of_an_ideal_solar_cell_0.5_μm_thick_by_direct_absorption_percent": 18.0}, "ground_state": {"method": "r²SCAN+rVV10", "program": "dft", "energy_above_hull_meV_per_atom": 26, "magnetic_order": "none"}, "notes_on_the_results": {"notes": ["Spin–orbit coupling takes much of HSE06's gap, so this spectrum, which lacks it, may be far from the real one.", "Every transition is moved up by 0.44 eV, which makes the least direct gap 0.59 eV, as in HSE06. That is also its band gap.", "The transition across r²SCAN+rVV10's least direct gap, at Γ, is allowed: its Kane energy 2|p|²/m is 3.8 eV, as a mean over polarisations (5.8 across c and 0.00 along c). That is summed over the 2 transitions within about 0.03 eV of the lowest. Another strong transition lies only 0.14 eV higher, and isn't counted.", "Some polarisation reaches 1 per μm at 0.61 eV, and at 0.74 eV all of them do, a spread of 0.14 eV. By axis, it is first reached at 0.61 eV across c and 0.74 eV along c.", "Up to 8 eV, the mean ε₂, smoothed, has peaks of 6.3 at 1.7 eV and 11 at 4.5 eV.", "Light of 589 nm lies above the direct gap, so the index there is the real part of a complex one, which we haven't tested and which can change fast with the wavelength. The mean index doesn't rise from 656 nm to 486, where it is 3.17 and 2.76, so it has no Abbe number.", "Sunlight (AM1.5G) offers 62.7 mA/cm² above the band gap of 0.59 eV, of which a film 500 nm thick on a mirror, with no reflection at its front, absorbs 60.6. With only the radiative loss of a perfect absorber with that gap, a film's efficiency would be 18.0%. That is as uncertain as the absorption near the edge.", "The shift exceeds the gap that it corrects, so the strength of the absorption near the edge is uncertain. If p, d or f levels of Te form a band edge, spin–orbit coupling mixes them, which can shrink the spread between polarisations.", "Spin–orbit coupling, which is left out, narrows the least direct gap by 0.24 eV, and may move the onsets by as much. A solar cell's efficiency could be far from this one.", "Spin–orbit coupling may invert these bands, which would make this spectrum's edge false."]}, "run_times": {"this_property": ["HSE06 single point with band energies, 2 runs (8 atoms, 75 k-points): 44 s (bands at 1 k-point) and 56 s (bands at 3 k-points) on 16 vCPUs (AMD EPYC).", "HSE06 single point (8 atoms, 75 k-points): 31 s on 16 vCPUs (AMD EPYC).", "r²SCAN+rVV10 single point with independent-particle optics, 2 runs (8 atoms, 147 k-points): 31 s (1 k-point for the optics, 12 empty bands) and 3.4 min (47 empty bands) on 4 vCPUs (AMD EPYC).", "Together these used 51 vCPU-minutes."]}}